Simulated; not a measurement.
{"formula": "BaYB12", "space_group": "P4/mmm", "property": "relaxed structure and formation energy", "method": {"name": "r²SCAN", "program": "dft", "known_error": "On alloys and other crystals with few anions or none in our tests, it missed measured formation enthalpies by 0.05 eV per atom and volumes by 1.5% on average. Its competing phases and elements may have used any of our builds. Put on one zero, their energies agreed within 0.13 meV per atom in nine of ten, but about one magnetic run in fifty ended in another state."}, "notes": ["A learned potential took the relaxation's first steps, and DFT finished it. No distortion of lower symmetry was looked for, except any that an order of spins or orbitals brings, so the crystal may be unstable against one.", "The hull is built from a list of measured and predicted phases of these elements, in the same method. Most of those were relaxed by a learned potential and then loosely by DFT, which in a few left the potential's cell as it was.", "In our tests the cohesive energies of 22 transition metals missed by 0.4 eV per atom on average, and a compound carries its elements' errors in proportion.", "The states at the Fermi level are averaged over about 0.1 eV.", "A label such as B1 counts that element's sites, in the structure's order.", "Our list of phases has no other structure of this formula, so none was compared."], "values": {"formation_energy_eV_per_atom": -0.492, "energy_above_hull_meV_per_atom": 0, "cohesive_energy_eV_per_atom": 6.24, "band_gap_eV": 0.0, "states_at_fermi_level_per_eV_per_atom": 0.07, "unenhanced_sommerfeld_coefficient_mJ_per_K2_per_mol_of_atoms": 0.17, "density_g_per_cm3": 4.07, "volume_Å3_per_atom": 10.38, "magnetic_order": "none", "dimensions_of_bonding": 3, "is_polar": false, "nearest_neighbours_Å": {"B–B": 1.63, "Y–B": 3.03, "Ba–B": 3.08}, "neighbours": {"Ba": "24 B (8 at 3.08 and 16 at 3.10 Å)", "Y": "24 B (16 at 3.03 and 8 at 3.06 Å)", "B1": "5 B (1 at 1.75 and 4 at 1.78 Å) and 4 Ba at 3.08 Å", "B2": "5 B (1 at 1.63 and 4 at 1.74 Å) and 4 Y at 3.06 Å", "B3": "5 B at 1.68 to 1.78 Å, 2 Y at 3.03 Å and 2 Ba at 3.10 Å"}, "lowest_mixture_of_other_formulas": [{"formula": "Ba2YB18", "space_group": "P4/mmm", "share_of_atoms": 0.75, "formation_energy_eV_per_atom": -0.496, "structure_is_by_analogy": true}, {"formula": "YB4", "space_group": "P4/mbm", "share_of_atoms": 0.134, "formation_energy_eV_per_atom": -0.66, "structure_is_from": "the Materials Project"}, {"formula": "YB12", "space_group": "Fm-3m", "share_of_atoms": 0.116, "formation_energy_eV_per_atom": -0.265, "structure_is_from": "the Materials Project"}], "energy_above_that_mixture_meV_per_atom": -1}, "structure": {"cell": {"a": 4.171, "c": 8.353}, "sites": [["Ba", "1a", 0, 0, 0], ["Y", "1b", 0, 0, 0.5], ["B", "2h", 0.5, 0.5, 0.1048], ["B", "2h", 0.5, 0.5, 0.4023], ["B", "8t", 0.2015, 0.5, 0.2564]], "relaxed_in": "r²SCAN", "before_relaxation": {"source": "a calculated one, made by putting other elements into a structure from the Materials Project or the Crystallography Open Database and relaxing it with the learned potential PET-OMat", "space_group": "P4/mmm", "cell": {"a": 4.181, "c": 8.374}, "sites": [["Ba", "1a", 0, 0, 0], ["Y", "1b", 0, 0, 0.5], ["B", "2h", 0.5, 0.5, 0.1045], ["B", "2h", 0.5, 0.5, 0.4023], ["B", "8t", 0.2014, 0.5, 0.2565]]}}, "notes_on_the_results": {"notes": ["The formation energy is relative to bcc Ba, hcp Y (ferromagnetic in r²SCAN, unlike the real metal; the moments lower that metal by about 40 meV per Y atom) and α-rhombohedral B.", "The relaxed crystal is itself among the listed phases, one built by analogy with a form of BaLaB₁₂.", "No moments survive from a start with parallel spins."]}, "run_times": {"relaxation_and_ground_state": ["The learned potential PET-MAD, first guess at the structure, which DFT may not use (14 atoms): 11 s on 4 vCPUs (Intel Xeon).", "r²SCAN single point, 3 runs (14 atoms): from 5 s (64 k-points, spin-polarised) to 9 s (216 k-points, spin-polarised, light settings) on 4 vCPUs (AMD EPYC), summing to 19 s.", "r²SCAN single point (14 atoms, 576 k-points): 11 s on 16 vCPUs (AMD EPYC).", "r²SCAN relaxation (14 atoms, 294 k-points, 5 steps): 11 s on 4 vCPUs (Intel Xeon 6975P-C).", "r²SCAN single point with band energies (14 atoms, 294 k-points, bands at 160 k-points): 10 s on 4 vCPUs (Intel Xeon 6975P-C).", "Together these used 6.3 vCPU-minutes."]}}